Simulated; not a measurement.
{"formula": "Al4Pu4O11", "space_group": "Pm", "property": "band gap", "method": {"name": "HSE06, without phonons or spin–orbit coupling", "program": "dft", "known_error": "We have no test on such magnets, and in our tests on four magnetic dioxides of actinides HSE06 missed the measured gap by 0.3 eV on average."}, "notes": ["The least direct gap is taken within one spin.", "Spin–orbit coupling, which is left out, splits a partly filled f shell, and may change this gap markedly.", "Coordinates of k are in the reciprocal axes of the conventional cell.", "The remaining notes are on the crystal's structure and ground state.", "A partly filled 5f shell has several states in r²SCAN, and a calculation can end in one that is up to 0.1 eV per atom above the lowest, with another gap and another ranking of the magnetic orders.", "r²SCAN puts the filled 5f levels of plutonium too high and the empty ones too low, so the real gap may be much wider than r²SCAN's, as it was by 1.5 to 2 eV in our tests of three dioxides.", "r²SCAN can choose the wrong magnetic order, or give one to a crystal that really has none."], "caution": "The crystal's structure or ground state is in some doubt; see the notes after the results.", "values": {"band_gap_eV": 1.21, "gap_type": "between opposite spins", "valence_top_at": "zone-boundary point k = (0.5, 0, −0.5)", "conduction_bottom_at": "zone-boundary point k = (0.5, 0.5, −0.5)", "least_direct_gap_eV": 1.25, "least_direct_gap_at": "zone-boundary point k = (0.5, 0.5, −0.5)", "band_gap_with_spin_orbit_eV": null}, "structure": {"cell": {"a": 5.302, "b": 7.469, "c": 5.306, "beta": 90.03}, "sites": [["Al", "2c", 0, 0.2515, 0], ["Al", "2c", 0.4995, 0.2499, 0.5009], ["Pu", "1a", 0.0084, 0, 0.5004], ["Pu", "1a", 0.5086, 0, 0], ["Pu", "1b", 0.492, 0.5, 0], ["Pu", "1b", 0.9901, 0.5, 0.4995], ["O", "1a", 0.499, 0, 0.529], ["O", "1a", 0.9948, 0, 0.9733], ["O", "1b", 0.0043, 0.5, 0.0277], ["O", "2c", 0.2217, 0.2633, 0.7207], ["O", "2c", 0.2795, 0.2374, 0.2224], ["O", "2c", 0.7209, 0.2655, 0.7774], ["O", "2c", 0.7769, 0.2396, 0.279]], "relaxed_in": "r²SCAN", "starting_structure": "a calculated one from the Open Quantum Materials Database"}, "ground_state": {"method": "r²SCAN", "program": "dft", "energy_above_hull_meV_per_atom": 59, "band_gap_eV": 0.12, "band_gap_with_spin_orbit_eV": 0.13, "magnetic_order": "ferrimagnetic"}, "notes_on_the_results": {"notes": ["The valence top is in the spin of the negative moments, and the conduction bottom in the other.", "HSE06 with spin–orbit coupling isn't set up here for magnets. The change that the coupling makes in r²SCAN would leave a gap of 1.22 eV, but what it does to this partly filled shell there needn't hold in HSE06.", "The remaining notes are on the crystal's structure and ground state.", "The ground state's moments on plutonium are the spins alone, without the orbital moments that spin–orbit coupling brings. The real moments on plutonium, and their order, may be quite different, or they may vanish.", "Its opposed Pu moments are equal, as in an antiferromagnet, and it counts as ferrimagnetic only because no symmetry relates their sites."]}, "run_times": {"this_property": ["HSE06 single point, 2 runs (19 atoms, 32 k-points, spin-polarised): 3.0 to 3.3 min each on 16 vCPUs (Intel Xeon).", "PBEsol+U single point, 2 runs (19 atoms, 12 k-points, spin-polarised): 15 to 55 s each on 4 vCPUs (Intel Xeon).", "PBEsol+U search for the lowest filling of the orbitals (19 atoms, 12 k-points, spin-polarised, light settings): 86 s on 4 vCPUs (Intel Xeon).", "Together these used 1.8 vCPU-hours."]}}